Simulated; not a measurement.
{"formula": "ZrZnSi", "space_group": "P-6m2", "property": "electric field gradients and quadrupole couplings", "method": {"name": "r²SCAN", "program": "dft", "known_error": "In our tests on 74 crystals, 83 quadrupole couplings of various elements lay typically 10% from the measured ones, and within 25% four times in five, though small ones can be far off."}, "notes": ["The gradients are for atoms at rest. Vzz is the tensor's principal value of largest size. A coupling is the size of eQVzz/h, for the isotope's tabulated quadrupole moment Q (Stone, IAEA, INDC(NDS)-0833, 2021)."], "caution": "Some of these results are doubtful; see the notes after them.", "structure": {"cell": {"a": 3.974, "c": 3.639}, "sites": [["Zr", "1a", 0, 0, 0], ["Zn", "1d", "1/3", "2/3", 0.5], ["Si", "1f", "2/3", "1/3", 0.5]], "relaxed_in": "r²SCAN", "starting_structure": "a calculated one from the Alexandria database"}, "values": {"sites": {"Zr": {"Vzz_1e21_V_per_m2": -1.98, "asymmetry": 0.0, "isotope": "91Zr", "quadrupole_coupling_size_MHz": 8.41, "highest_NQR_line_MHz": 2.52}, "Zn": {"Vzz_1e21_V_per_m2": -0.11, "asymmetry": 0.0, "Vzz_axis": "along c", "isotope": "67Zn", "quadrupole_coupling_size_MHz": 0.322, "highest_NQR_line_MHz": 0.097}, "Si": {"Vzz_1e21_V_per_m2": -0.21, "asymmetry": 0.0}}}, "ground_state": {"method": "r²SCAN", "program": "dft", "energy_above_hull_meV_per_atom": 63, "magnetic_order": "none"}, "notes_on_the_results": {"notes": ["At Zr and Si, a coarser mesh of k-points may change the gradient by up to a quarter, or by 0.04 × 10²¹ V/m² where it is small."]}, "run_times": {"this_property": ["r²SCAN single point with electric field gradients (3 atoms, 24,304 k-points): 22 s on 16 vCPUs (Intel Xeon).", "r²SCAN single point with electric field gradients (3 atoms, 9,702 k-points): 30 s on 4 vCPUs (Intel Xeon).", "Together these used 7.9 vCPU-minutes."]}}